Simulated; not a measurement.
{"material": "amorphous Si₇₂Ca₁₇Al₁₁ oxynitride with 59% N", "nominal_atomic_percent": {"Al": 4.64, "Ca": 7.17, "N": 34.11, "O": 23.71, "Si": 30.37}, "how_its_cells_were_made": "The learned potential PET-MAD-S 1.6 cooled 6 melts of about 100 atoms (starting temperature 3700 to 4200 K) at 82 to 92 K/ps, with its pressure corrected to DFT's, to 45% of their starting temperature, and then to 300 K in a few ps. VASP, in r²SCAN+rVV10 without spin, then relaxed each glass's atoms and volume at 0 K. Springs kept the hot anions from pairing. So fast a quench leaves more disorder than a real glass has, and the composition may really crystallise or unmix.", "cell": "Number 3 of 6. One cell's values scatter about the glass's.", "atoms_in_the_cell": {"Al": 5, "Ca": 7, "N": 33, "O": 23, "Si": 29}, "structure": {"method": "A learned potential's quench, last relaxed in r²SCAN+rVV10 by our DFT code.", "cubic_cell_side_angstrom": 10.517, "positions_angstrom": {"Al": [[0.8, 9.24, 8.84], [1.59, 1.28, 10.39], [10.27, 4.98, 8.13], [2.49, 4.44, 2.63], [1.74, 6.51, 10.35]], "Ca": [[8.62, 0.47, 4.71], [0.32, 1.6, 7.57], [4.77, 1.52, 5.86], [9.44, 8.25, 6.57], [3.84, 8.81, 8.31], [6.95, 2.65, 2.5], [5.02, 5.3, 6.37]], "N": [[6.13, 6.63, 4.57], [1.3, 3.9, 8.09], [1.48, 8.39, 10.37], [2.61, 2.87, 10.34], [3.96, 0.05, 3.37], [4.39, 1.82, 1.42], [0.66, 4.4, 3.13], [5.24, 1.63, 9.67], [2.43, 5.8, 6.3], [6.95, 1.81, 7.33], [0.39, 1.55, 3.53], [5.34, 4.28, 0.29], [1.73, 8.71, 7.0], [2.88, 5.52, 0.97], [9.73, 9.6, 2.72], [6.21, 10.5, 1.54], [8.39, 8.79, 0.54], [2.82, 2.62, 3.44], [9.59, 9.48, 8.51], [7.92, 3.16, 9.68], [3.61, 7.74, 4.48], [9.06, 3.81, 7.17], [1.85, 0.33, 1.54], [0.01, 6.59, 7.53], [7.05, 10.23, 9.48], [0.24, 5.12, 10.17], [9.26, 3.55, 1.57], [0.1, 2.3, 9.98], [8.87, 2.85, 4.31], [1.58, 9.59, 4.1], [8.97, 5.57, 4.59], [9.88, 6.57, 1.98], [3.54, 5.34, 3.86]], "O": [[6.38, 1.07, 4.06], [5.22, 7.2, 7.51], [8.5, 1.15, 0.94], [1.26, 3.27, 5.64], [0.98, 6.79, 4.24], [5.2, 6.86, 10.08], [7.89, 7.72, 3.02], [10.39, 10.44, 6.01], [7.74, 8.94, 5.4], [6.82, 4.7, 2.81], [6.57, 5.18, 8.6], [7.01, 4.36, 5.49], [5.11, 6.67, 2.05], [3.74, 3.44, 6.68], [3.9, 9.86, 0.07], [8.0, 5.53, 0.28], [2.2, 0.93, 5.76], [5.79, 8.98, 3.7], [7.54, 7.6, 8.69], [2.51, 6.68, 8.73], [5.05, 10.51, 7.5], [1.68, 0.28, 8.97], [2.95, 8.43, 2.08]], "Si": [[9.13, 2.48, 0.24], [5.65, 10.47, 3.17], [2.27, 4.1, 6.72], [9.51, 5.23, 0.92], [6.12, 0.76, 8.43], [2.49, 9.29, 0.81], [3.2, 1.3, 2.48], [6.92, 4.52, 10.09], [1.61, 6.93, 7.38], [4.54, 5.85, 0.75], [7.6, 10.3, 0.61], [1.22, 3.68, 9.76], [10.06, 3.08, 3.12], [4.67, 6.61, 3.6], [3.09, 9.06, 3.58], [1.38, 9.91, 5.77], [6.13, 6.8, 8.73], [7.87, 2.96, 7.99], [9.09, 8.2, 2.01], [8.66, 4.04, 5.47], [2.5, 6.41, 4.72], [4.33, 2.86, 0.02], [1.69, 2.1, 4.59], [0.6, 10.44, 2.92], [10.35, 5.86, 3.52], [8.28, 8.93, 9.32], [5.0, 0.52, 0.45], [6.98, 8.11, 4.3], [7.25, 5.4, 4.14]]}}, "density": {"method": "The volume that VASP's r²SCAN+rVV10 gave after the learned potential's quench.", "known_error": "It was 4% from the measured density (root mean square) in 45 oxide glasses and dense films.", "g_per_cm3": 2.94}, "thermal_conductivity": {"method": "Calculated by the harmonic theory of Allen and Feldman, in r²SCAN+rVV10 without spin, by our plane-wave PAW DFT code. That relaxed the cell's atoms again at its volume, to 0.003 eV/Å, and found its force constants by perturbation theory, at 500 eV and Γ. They were interpolated to 4×4×4 wavevectors, with the long-ranged forces of the Born charges. A mode's diffusivity sums its couplings to the others by the heat flux, and we gave that sum's delta function a Gaussian's standard deviation of 1.6 meV, which is four spacings of the lower half of the modes. The modes have Bose–Einstein statistics, and the structure is frozen at every temperature. Anharmonicity, the long free paths of sound waves, any electrons' heat and a film's interfaces are left out.", "known_error": "It usually reads low, and it failed its check on films. For about 55 bulk oxide glasses at room temperature, it gave a median 0.8 of the measured value, and 0.65 to 1.1 for eight in ten. About a quarter of those were measured as diffusivities, which we multiplied by our own heat capacities. For 19 oxide and nitride films the median was 0.8 too, but that range was 0.5 to 1.6, and it predicted the changes between one laboratory's films no better than assuming none. In–Zn and In–Ga–Zn oxides read 0.45 to 0.75, and no oxide of Hf or Zr could be checked. Other temperatures are nearly unchecked, and the cold values can be much lower still, as Si₃N₄'s was at 100 K.", "at_300_k_w_per_m_k": 1.1, "along_x_y_and_z_at_300_k_w_per_m_k": [1.16, 1.16, 0.978], "by_temperature_w_per_m_k": {"100 K": 0.462, "150 K": 0.701, "200 K": 0.875, "250 K": 1.0, "300 K": 1.1, "400 K": 1.22, "500 K": 1.3, "600 K": 1.35}}, "dielectric_response": {"method": "Perturbation theory in r²SCAN+rVV10 by our DFT code, on a shifted 2×2×2 mesh, with the ions' part from the harmonic modes at Γ. One soft mode can dominate that part in a cell.", "known_error": "These weren't themselves checked against measurements. In 356 oxide cells both constants were a median 2% above those of a method in VASP, whose static constant erred by about 25% against measured oxides. That one was 1.6 to 1.8 times too high for five of nine films with much La or Zr, and only 0.4 to 0.6 of the four highest measured constants, those of Nb₂O₅, SrTa₂O₆, LaLuO₃ and a bismuth borate.", "electronic_dielectric_constant": 3.5, "static_dielectric_constant": 8.65, "mean_born_charges_e": {"Al": 2.64, "Ca": 2.46, "N": -2.32, "O": -1.97, "Si": 3.15}}, "run_times": ["r²SCAN+rVV10 relaxation, perturbation theory with a field and Allen–Feldman sums in our DFT code (97 atoms): 369 s on 16 vCPUs (AMD EPYC)."]}